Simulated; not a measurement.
{"formula": "Bi3TaO7", "space_group": "P-1", "property": "point defect", "of": {"defect": "Ti on Ta's site", "site": ["Ta", "1a", 0, 0, 0]}, "method": {"name": "HSE06 supercell at one k-point, with the atoms held where r²SCAN left them after a search in PBEsol, and corrected for its size", "program": "VASP 6.6.1, with our DFT code for the band gap and the permittivities, and pydefect 0.10.1 for the correction"}, "notes": ["Charges from +1 to −2 were calculated, in a supercell of 66 atoms whose images lie 10.0 Å apart. There, at one mean-value k-point, away from Γ, VASP relaxed twelve defect structures with PBEsol, and then, with r²SCAN, the best at each charge that the defect held. A relaxation stops, often at its first step in the second functional, once it is predicted to gain under 4 meV more in the first or 8 meV in the second, and that gain is counted. One that runs out of steps may have up to 50 meV left. The size correction (after Kumagai and Oba) uses a static permittivity of 40 to 120 by axis. Of two sites it is on the one that is lowest at a charge of −1, by 0.07 eV in PBEsol. Its other charges were started only there, and on another site its levels may differ.", "Where Ti has a partly filled d or f shell, its levels are less sure, since its structures and spins come from semilocal functionals, and a hybrid too can misplace such a shell.", "This Ti has no valence electron left to give once the defect's charge is −1, so at +1 the further holes are on the host's atoms. Only the nearest neighbours are listed, so longer bonds may be left out.", "The remaining notes are on the crystal's structure and ground state.", "With spin–orbit coupling a gap in r²SCAN is usually too narrow, so it needn't be nearer the real one than the gap without."], "caution": "Some of these results are doubtful; see the notes after them.", "values": {"host_band_gap_eV": 3.73, "stable_charges": null, "transition_levels": [{"charges": "+1/-1", "above_valence_band_eV": null, "below_conduction_band_eV": null}, {"charges": "-1/-2", "above_valence_band_eV": 2.94, "below_conduction_band_eV": 0.78}]}, "structure": {"cell": {"a": 6.668, "b": 6.979, "c": 7.626, "alpha": 73.2, "beta": 88.99, "gamma": 75.71}, "sites": [["Bi", "2i", 0.2596, 0.4903, 0.3798], ["Bi", "2i", 0.267, 0.5361, 0.8718], ["Bi", "2i", 0.4866, 0.0135, 0.7562], ["Ta", "1a", 0, 0, 0], ["Ta", "1b", 0, 0, 0.5], ["O", "2i", 0.0894, 0.9333, 0.7672], ["O", "2i", 0.1055, 0.6987, 0.1249], ["O", "2i", 0.1008, 0.6979, 0.5294], ["O", "2i", 0.2748, 0.0418, 0.4347], ["O", "2i", 0.2743, 0.0522, 0.0319], ["O", "2i", 0.4734, 0.3346, 0.1298], ["O", "2i", 0.4743, 0.3807, 0.689]], "relaxed_in": "r²SCAN", "starting_structure": "a guess, made by putting other elements into another crystal's structure, and relaxing or resizing it with learned potentials"}, "ground_state": {"method": "r²SCAN", "program": "our DFT code", "energy_above_hull_meV_per_atom": 0, "magnetic_order": "none"}, "notes_on_the_results": {"notes": ["VASP then ran HSE06 on three of the defect's structures and on the perfect cell, with the atoms held. Those are the states that were stable in r²SCAN or might become so, with any other spin that lay lowest in PBEsol but that neither of the two could hold, and the hybrid hasn't tested any other charge. The valence-band top is the perfect cell's highest level, moved by r²SCAN's step from its k-point to the true top, and the gap of 3.7 eV is HSE06's by our DFT code. These values leave out spin–orbit coupling, which narrows the ground state's gap by 0.37 eV.", "The study in r²SCAN has these doubts. At a charge of +1, but for the move of the valence-band top to HSE06's, holes are bound hardly more deeply than in the perfect crystal, if at all, and may lie on the host. So that charge isn't counted. Whether a charge more positive than 0 is stable isn't known, since that turns on an energy that this method can't give. The hybrid ran only on its structures, so a level beside a charge of +1 isn't settled here either.", "As the Fermi level rises through the gap, the defect's charge seems to go from +1 to −1, then −2. (+1/−1) isn't settled: at a charge of 0, the search for a trapped hole found only one that has at most a quarter of its orbital on any one atom, and whose depth this method can't give. Such a carrier can still be a small polaron that one atom shares with its neighbours. By r²SCAN or r²SCAN+rVV10, with the self-interaction taken out, most that we examined had over two thirds of their orbital on seven atoms. Whatever that state's energy, the charges +1 and −1 cross 0.65 eV above the valence-band top and 3.08 eV below the conduction-band bottom, so the acceptor level is at least that deep. The charge of +1 may not be stable at all, since the state at a charge of 0 may lie lower. (−1/−2) lies 2.94 eV above the valence-band top and 0.78 eV below the conduction-band bottom.", "Counting from the valence-band top, the study from r²SCAN's energies, in the same gap, has (+1/−1) unsettled at 0.71 eV; (−1/−2) at 3.25 eV. Not all of that study's levels are settled.", "At a charge of −1, it has 6 O at 1.96 to 2.02 Å, where Ta had 6 O at 1.99 Å. At a charge of −2, with one unpaired electron and 90% of the atoms' spin on one Ti, it has 6 O at 2.01 to 2.12 Å, where Ta had 6 O at 1.99 Å. At a charge of +1, it has 6 O at 1.90 to 2.19 Å, where Ta had 6 O at 1.99 Å.", "In the study in r²SCAN, the last electron at a charge of −2 is bound hardly more deeply, if at all, than one that traps itself in the perfect crystal, which gains 0.40 eV with its self-interaction avoided. So it may belong or pass to the host, and that charge may not be stable. In such a compound of Bi and Ta, HSE06's gap may be too wide as well as too narrow, and the levels' depths err with it.", "The remaining notes are on the crystal's structure and ground state.", "Learned potentials relaxed some other structures of this formula and put them higher, and DFT didn't calculate them, so one may still be lower.", "Without spin–orbit coupling, a wide gap in r²SCAN of an oxide of Bi is typically within about 10% of the measured edge of absorption."], "on_the_method": {"known_error": "Only two deep acceptors' levels were checked, which were 0.06 and 0.13 eV deeper than measured."}}, "run_times": {"this_property": ["Our DFT code, r²SCAN single point (22 atoms, 36 k-points): 19 s on 4 vCPUs (AMD EPYC).", "Our DFT code, HSE06 single point with band energies (22 atoms, 18 k-points, bands at 5 k-points): 1.8 min on 16 vCPUs (AMD EPYC).", "Our DFT code, r²SCAN single point with band energies (22 atoms, 75 k-points, bands at 4 k-points): 15 s on 16 vCPUs (Intel Xeon).", "Our DFT code, r²SCAN DFPT Γ-point phonons, permittivity and Born charges with their ground state (22 atoms, 36 k-points, further k-points of its own for the field's response): 92 s on 16 vCPUs (AMD EPYC).", "Our DFT code, r²SCAN DFPT Γ-point phonons with their ground state (22 atoms, 120 k-points): 3.4 min on 16 vCPUs (AMD EPYC).", "pydefect, finite-size charge corrections, 23 runs: 2 to 5 s each on 4 vCPUs, summing to 67 s.", "Its runs, timed or not, include those on the perfect crystal, and the semilocal search for the defect's structures."]}}